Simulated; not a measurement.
{"formula": "ZrCrGe2", "space_group": "Pbam", "property": "magnetic ground state among collinear orders", "method": {"name": "r²SCAN", "program": "dft", "known_error": "On metals of V to Ni other than oxides and halides in our tests, it told rightly whether a magnet has a net moment or is an antiferromagnet in 82 of 96, made strong magnets' net moments 14% too large on average, and gave moments to 13 of 22 that have no magnetic order. Its competing phases and elements may have used any of our builds. Put on one zero, their energies agreed within 0.13 meV per atom in nine of ten, but about one magnetic run in fifty ended in another state."}, "notes": ["The moments are spins alone, and a site's is that within a sphere whose radius is about 0.4 of its atom's shortest bond.", "A label such as Zr1 counts that element's sites, in the structure's order.", "Plain r²SCAN's moments in the antiferromagnetic metals that we tested were about right where the measured ones are large, but 1 to 2 μB too high where those are about 2 μB or less. Plain r²SCAN also gives moments, small or large, to many metals that have no magnetic order."], "caution": "Some of these results are doubtful; see the notes after them.", "structure": {"cell": {"a": 9.507, "b": 10.32, "c": 8.113}, "sites": [["Zr", "4g", 0.1678, 0.1816, 0], ["Zr", "8i", 0.1701, 0.4528, 0.2467], ["Cr", "4e", 0, 0, 0.2474], ["Cr", "8i", 0.0798, 0.7538, 0.2504], ["Ge", "4g", 0.0389, 0.6171, 0], ["Ge", "4g", 0.1348, 0.9006, 0], ["Ge", "4h", 0.0343, 0.6179, 0.5], ["Ge", "4h", 0.1296, 0.9037, 0.5], ["Ge", "8i", 0.1728, 0.1821, 0.345]], "relaxed_in": "r²SCAN", "starting_structure": "a calculated one from the Materials Project"}, "values": {"magnetic_order": "antiferromagnetic", "kind_of_order_is_decided_in_this_method": true, "net_moment_μB_per_formula_unit": 0.0, "site_moments_μB": {"Zr1": [0.1, -0.1, 0.03, -0.03], "Cr1": [2.72, -2.72, 2.64, -2.64], "Cr2": [2.6, -2.6, 2.54, -2.54], "Ge1": 0.0, "Ge3": [0.05, -0.05, 0.0], "Ge5": [0.03, -0.03]}, "list_of_orders": [{"order": "the ground state's order (spins opposed in all of the Cr1–Cr2 pairs at 2.78 Å, half at 4.68 Å and half of the Cr1–Cr1 pairs at 7.07 Å)", "energy_meV_per_magnetic_atom": -32}, {"order": "spins opposed in half of the Cr1–Cr2 pairs at 2.78 Å, half at 4.68 Å and none of the Cr1–Cr1 pairs at 7.07 Å", "energy_meV_per_magnetic_atom": -26}, {"order": "spins opposed in all of the Cr1–Cr2 pairs at 2.78 Å, all at 4.68 Å and none of the Cr1–Cr1 pairs at 7.07 Å", "energy_meV_per_magnetic_atom": -25}, {"order": "parallel spins", "energy_meV_per_magnetic_atom": 0}]}, "ground_state": {"method": "r²SCAN", "program": "dft", "energy_above_hull_meV_per_atom": 0}, "notes_on_the_results": {"notes": ["By their coarse meshes of k-points, the list's energies can be several meV off.", "Spins are opposed in all of the Cr1–Cr2 pairs at 2.65 Å.", "This is the lowest state found from 59 collinear starts. The list's distances and energies, per Cr, are from rougher runs with fewer k-points, on the structure relaxed from parallel spins. With the two compared states relaxed and with the full k-points, this state lies 73 meV per Cr below parallel spins. The list leaves out further states, from −23 up.", "In its magnetic order, a distortion shifts atoms by up to 0.01 Å, which is averaged out in the structure that is given."]}}